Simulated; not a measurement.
{"material": "amorphous As₃₈Se₆₂", "family": "selector and phase-change alloys", "design": {"base": "Se", "second": "As", "second_percent": 38, "third": null, "third_percent": 0, "fourth": null, "fourth_percent": 0}, "nominal_atomic_percent": {"As": 38.0, "Se": 62.0}, "method": "One cell of this glass, which learned potentials quenched from the melt and DFT then relaxed. One cell's values scatter about the glass's. The melts were cooled under a load, which was chosen to bring six trial glasses near their measured densities. So fast a quench leaves more disorder than a real glass has, and the composition may really crystallise or unmix. VASP then calculated the cells in r²SCAN+rVV10 at one k-point, without spin. A cell counts as relaxed if no force is over 0.15 eV/Å. A learned potential proposes how the ions follow a strain or a field, and directions in which it slides are pinned. That can leave one cell's modulus a fifth too high. The moduli are Voigt's averages, an upper bound. Neighbours are counted within 0.4 Å of the sum of their covalent radii but not across four-membered rings, and their means are over the atoms. The mean bond length averages each kind of bond's median. The formation energy is from the elements' crystals and molecules, whose runs had their own cutoff and k-meshes, with no correction. The electrons' responses are plain r²SCAN's. The spectrum is of independent electrons on a finer mesh, with the empty bands raised by HSE06's shift. Tauc's line is fitted where α is 100,000 to 400,000 per cm. The index is at 1550 nm, from that spectrum alone. The index leaves out the defects' absorption, below the Tauc gap or under 0.25 eV in r²SCAN. A nearly gapless cell's index can be a fifth from the others'.", "check_against_measurements": {"summary": "Against measurements on chalcogenide films and glasses, this method's mean error, and its root-mean-square error in a change, were: density 3% low and 4% (32 cases, and 1 with no value); Young's modulus 14% low and 20% (32 cases); index 7% high and 11% (18 cases); dielectric constant κ 4% high and 24% (8 cases, and 2 with no value); Tauc gap 22% low and 29% (27 cases). Over amorphous materials of all sorts, they were 1% high and 2% for 50 bond lengths, and 1% high and 13% for 53 coordination numbers. Between like materials the Tauc gap did no better than predicting no change. There were too few cases to judge dielectric constant κ. No formation energy or thermal conductivity was compared.", "properties": {"density": {"bar": "met", "least_change_taken_as_resolved": "10%"}, "Young's modulus": {"bar": "missed, with an error in a change of 20%, against a bar of 13% and 44% for predicting no change", "least_change_taken_as_resolved": "22%"}, "refractive index": {"bar": "missed, with an error in a change of 11%, against a bar of 3.5% and 22% for predicting no change", "least_change_taken_as_resolved": "13%"}, "mean bond length": {"bar": "missed, with an error in a change of 2.7% among films, against a bar of 2% and 22% for predicting no change", "least_change_taken_as_resolved": "4%"}, "mean coordination number": {"bar": "missed, with an error in a change of 13% (15% among films), against a bar of 10% and 69% for predicting no change", "least_change_taken_as_resolved": "17%"}}, "failed": {"Tauc gap, between like materials": "an error in a change of 29%, against a bar of 9% and 24% for predicting no change"}}, "atoms_in_the_cell": {"As": 38, "Se": 62}, "density_g_per_cm3": 4.416, "youngs_modulus_gpa": 12.693, "mean_coordination": 2.38, "mean_bond_length_angstrom": 2.423, "formation_energy_ev_per_atom": -0.034, "bulk_modulus_gpa": 11.909, "shear_modulus_gpa": 4.799, "failures": [], "structure_from_the_learned_potential": {"cubic_cell_side_angstrom": 14.272, "positions_angstrom": {"As": [[12.218, 8.138, 13.231], [9.485, 3.703, 8.017], [5.147, 11.741, 0.651], [13.736, 6.481, 7.223], [0.747, 13.466, 4.075], [10.648, 10.109, 1.952], [9.043, 6.096, 12.997], [11.73, 11.928, 12.048], [5.88, 7.009, 12.839], [2.628, 11.004, 9.946], [2.801, 5.839, 6.748], [13.047, 2.147, 9.039], [0.412, 6.412, 3.767], [1.948, 13.9, 8.69], [4.809, 3.806, 1.785], [4.324, 11.732, 5.226], [8.744, 13.474, 13.61], [3.268, 5.836, 14.066], [7.465, 10.584, 3.881], [11.489, 7.695, 9.842], [4.601, 8.506, 4.15], [10.376, 4.678, 2.131], [3.763, 0.553, 0.003], [0.701, 3.955, 12.609], [12.409, 9.202, 4.579], [9.688, 12.178, 5.524], [10.543, 0.117, 2.949], [12.192, 1.498, 12.187], [10.959, 11.095, 8.806], [3.137, 2.684, 9.913], [13.508, 2.03, 1.95], [2.577, 9.138, 0.28], [3.601, 6.125, 10.178], [4.45, 13.831, 8.44], [0.382, 1.358, 5.328], [6.157, 4.139, 4.848], [7.873, 14.205, 10.532], [8.331, 6.527, 6.763]], "Se": [[9.235, 0.188, 4.959], [6.963, 4.832, 12.869], [12.458, 9.303, 8.31], [0.341, 1.59, 12.621], [12.437, 4.672, 13.473], [11.823, 5.729, 8.479], [4.482, 9.999, 13.356], [11.911, 1.918, 3.748], [6.336, 8.981, 2.514], [11.881, 3.448, 10.787], [6.049, 6.339, 5.798], [14.01, 11.34, 12.597], [1.611, 11.679, 7.834], [2.928, 7.592, 8.384], [3.095, 14.132, 3.86], [13.614, 9.785, 0.036], [3.049, 10.401, 3.674], [0.874, 2.837, 3.501], [2.071, 7.552, 12.792], [12.668, 5.073, 1.535], [0.879, 4.557, 7.519], [7.982, 5.636, 8.906], [4.841, 1.037, 10.315], [1.727, 7.588, 5.418], [6.934, 4.593, 2.587], [7.893, 1.875, 7.824], [4.884, 11.715, 9.451], [7.954, 12.034, 7.217], [14.194, 13.936, 1.909], [12.688, 5.985, 5.111], [3.86, 4.109, 3.999], [4.615, 4.323, 8.897], [13.988, 8.527, 2.865], [1.835, 13.025, 10.962], [3.24, 7.284, 1.751], [10.211, 2.898, 0.486], [11.688, 2.209, 7.176], [3.281, 3.355, 12.188], [8.85, 1.385, 1.739], [5.394, 1.48, 1.556], [8.567, 12.118, 11.533], [9.296, 4.534, 5.759], [12.378, 0.065, 10.217], [10.683, 9.737, 12.267], [5.457, 9.67, 6.081], [9.332, 6.581, 1.051], [10.249, 8.5, 3.749], [6.114, 12.584, 3.838], [11.136, 13.002, 14.122], [8.689, 11.514, 1.988], [3.003, 12.796, 1.199], [12.168, 11.338, 3.401], [2.724, 1.059, 5.944], [13.446, 7.53, 11.247], [9.541, 0.527, 8.88], [5.378, 13.422, 13.156], [7.938, 8.261, 12.82], [11.675, 12.408, 6.93], [5.501, 7.521, 10.532], [1.493, 4.387, 0.582], [8.936, 10.048, 7.943], [8.737, 1.258, 12.343]]}}, "structure_relaxed_by_dft": {"cubic_cell_side_angstrom": 14.28, "positions_angstrom": {"As": [[12.749, 9.011, 13.033], [9.564, 4.212, 8.348], [4.446, 11.373, 0.936], [14.226, 6.675, 7.488], [0.66, 13.663, 4.282], [10.812, 9.897, 1.919], [9.153, 6.846, 13.542], [10.949, 12.287, 11.91], [5.897, 6.829, 12.915], [2.983, 10.24, 10.016], [3.133, 5.654, 6.475], [13.055, 2.688, 8.943], [0.413, 6.466, 3.853], [2.27, 13.213, 8.916], [4.191, 3.037, 2.557], [4.451, 11.571, 5.03], [8.352, 13.659, 13.984], [3.159, 5.381, 13.966], [7.479, 10.338, 3.593], [11.683, 7.686, 10.041], [4.61, 8.314, 3.918], [10.581, 5.067, 2.229], [3.347, 0.314, 14.234], [0.028, 3.722, 12.772], [12.729, 9.628, 4.57], [9.51, 12.345, 5.352], [10.51, 0.635, 3.041], [12.124, 0.96, 11.674], [10.747, 10.971, 8.654], [3.653, 2.401, 9.685], [13.642, 2.542, 2.52], [1.879, 8.54, 0.013], [3.898, 5.926, 9.929], [4.814, 13.155, 8.61], [0.51, 1.379, 5.81], [7.054, 4.427, 3.819], [7.672, 14.028, 10.67], [8.512, 6.66, 6.3]], "Se": [[9.073, 0.398, 4.947], [7.689, 5.177, 12.638], [11.493, 8.789, 7.915], [13.602, 1.54, 13.498], [12.282, 5.15, 13.23], [12.504, 5.713, 8.944], [3.7, 9.815, 13.385], [11.833, 2.34, 4.114], [6.227, 8.831, 2.208], [11.65, 3.205, 10.827], [6.304, 6.182, 5.356], [13.356, 12.238, 11.686], [1.988, 11.043, 7.93], [3.864, 7.384, 8.013], [3.033, 14.157, 3.972], [13.904, 11.031, 13.622], [3.041, 10.272, 3.552], [0.972, 3.113, 4.186], [1.832, 6.827, 12.534], [12.473, 6.109, 1.09], [1.313, 4.68, 7.758], [8.122, 6.166, 8.635], [5.21, 0.312, 10.563], [1.929, 7.501, 5.439], [5.737, 4.795, 1.838], [7.995, 2.35, 8.783], [5.279, 11.001, 9.481], [7.766, 12.309, 7.034], [14.102, 0.167, 2.2], [12.901, 6.209, 5.523], [5.51, 2.692, 4.56], [5.138, 4.106, 8.829], [14.13, 8.597, 2.866], [2.281, 12.231, 11.131], [3.0, 7.006, 1.531], [10.357, 3.292, 0.574], [11.36, 1.897, 7.339], [2.993, 3.037, 11.739], [8.842, 1.981, 1.845], [5.153, 1.31, 1.173], [7.787, 12.104, 12.152], [9.533, 4.483, 5.945], [13.735, 0.58, 9.902], [10.608, 9.91, 12.361], [5.545, 9.501, 5.813], [8.812, 6.622, 1.678], [10.561, 8.666, 3.999], [6.171, 12.382, 3.475], [10.779, 13.171, 14.133], [8.779, 11.178, 1.718], [2.497, 12.77, 1.414], [12.305, 11.475, 3.066], [2.816, 0.842, 6.26], [13.725, 8.698, 10.829], [9.797, 0.745, 8.627], [5.032, 13.042, 13.453], [7.515, 8.591, 13.2], [11.469, 12.39, 6.862], [5.59, 7.478, 10.645], [1.345, 3.932, 0.496], [8.582, 10.276, 7.816], [8.321, 1.252, 12.401]]}}, "run_times": ["melt and quench on a learned NEP in LAMMPS, and an anneal on PET-MAD-S 1.6, 6 runs (100 atoms): 657 to 1,009 s each on 4 vCPUs (AMD EPYC, Intel Xeon).", "r²SCAN+rVV10 relaxation in VASP, 6 runs (100 atoms): 292 to 2,862 s each on 16 vCPUs (AMD EPYC, Intel Xeon).", "r²SCAN response to a field in VASP, 3 runs (100 atoms): 1,009 to 1,067 s each on 16 vCPUs (Intel Xeon).", "r²SCAN+rVV10 force constants in VASP, 3 runs (100 atoms): 443 to 638 s each on 16 vCPUs (AMD EPYC, Intel Xeon).", "r²SCAN+rVV10 elastic constants in VASP, 6 runs (100 atoms): 639 to 935 s each on 16 vCPUs (AMD EPYC, Intel Xeon).", "HSE06 levels in VASP, 4 runs (100 atoms): 150 to 204 s each on 16 vCPUs (Intel Xeon).", "r²SCAN optical spectrum in VASP, 4 runs (100 atoms): 371 to 1,327 s each on 16 vCPUs (AMD EPYC, Intel Xeon).", "r²SCAN response to a field in VASP, with no result: 55 s on 16 vCPUs (Intel Xeon)."]}